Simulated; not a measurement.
{"film": "amorphous InGaZnO₄ of low density (4.75 g/cm³)", "defect": "one H in an oxygen vacancy", "method": "Plane-wave PAW DFT in VASP 6.6.1, with the potentials In_d, Ga_d_GW, Zn, O and H, at 450 eV, in a periodic amorphous cell of about 72 metal atoms, made self-consistent at the one k-point (¼, ¼, ¼). Each run begins with a rough one in PBEsol, which in a charged cell gives a BRMIX warning, as it starts from neutral atoms. Every run is a single point at a structure that r²SCAN relaxed in our DFT code, in a cell that a learned potential had quenched. A defect's structure is a minimum from a search about one site. It needn't be the lowest there, nor its charge the stable one. The cell has one defect for about 100 O, and a uniform background cancels any charge. Its O are matched to the perfect film's by the least movement, which also names any vacant site, and a distance from the defect is from the nearest of that site and its H. r²SCAN and LAK are meta-GGAs, and HSE06 is a screened hybrid. A quadrupole coupling, as NMR sees it, is C_Q = eQV_zz/h, where V_zz is the largest principal value in size of the electric field gradient at the nucleus, with the atoms at rest and no spin. η is that tensor's asymmetry, from 0 to 1, and near 1 the sign of C_Q means little. Q is 2.85783 for ²H, −25.58 for ¹⁷O, 772 for ¹¹⁵In, 107 for ⁷¹Ga and 122 for ⁶⁷Zn, in mb (Pyykkö, Mol. Phys. 116, 1328, 2018), the last good to 8%. The cores are frozen, so their polarisation is left out. The atoms described are any H, any hydroxyl's O, the nearest metal to any H on metal and, where electrons are trapped, the nearby metal or pair of metals whose spheres gain most s electrons in r²SCAN. Beside an H, those must also match the metals that hold the electrons in our DFT code. If that leaves no O or no metal, the most changed one is added, which is that within 4 Å whose 1s level the defect moves most, up or down. In, Ga and Zn count as bonded to O within 2.65, 2.35 and 2.5 Å, and to H within 2.45, 2.2 and 2.25, and H to O within 1.3.", "film's_making": "The film is modelled by 8 cubic, periodic and stoichiometric cells of 168 atoms, with no surface and no hydrogen of their own. A learned potential cooled each from a melt, at 10 K/ps from 1,900 to 700 K, in a swollen box that it then released, which left it less dense, with wider voids. r²SCAN relaxed the cells to zero pressure, though a cube keeps a shear stress of about 1 GPa, and aged them: it put a vacancy (neutral, and +2) or a proton at each O, or a hydride beside each metal atom, relaxed, undid that and relaxed again, and kept any form that was over 0.04 eV lower with no O–O or metal–metal bond. A wider search can still find lower ones. A sputtered or ALD film isn't made so, and its structure may differ.", "known_errors": "Against PySCF's r²SCAN with all electrons in 11 small molecules, the gradients at In, Ga and Zn were on average 10 to 12% too small with the usual potentials, and 2 to 4% with semicore ones, which free the next s and p shells. With either they were about 4% too small at O, and 3% too large at H. In four cells of amorphous InGaZnO₄, semicore potentials raised In's by 10%, Ga's by 9% and Zn's by 4%. No value here is corrected for that. In five defects' cells with the usual potentials, a cutoff of 600 eV or four k-points moved an element's in r²SCAN by under 1% on average. No larger cell was tried, and no second code has repeated a film.", "lab_check": "Against seven measured couplings of Zn, Ga and O in crystalline oxides and hydroxides, r²SCAN's median miss was 20%, which misses our bar of 15%, LAK's 20% and HSE06's 18%. r²SCAN's were 20 to 26% too small at three Ga, 43% at the one Zn, and up to 17% too large at three O. With semicore potentials, which we tried afterwards, its median miss was 18%. We found none at In or H, or in a film.", "series": "Quadrupole couplings: single H atoms in oxygen vacancies in amorphous InGaZnO₄ of low density (4.75 g/cm³)", "cell": {"name": "cell 8, site 152", "atoms_with_no_defect": "In24 Ga24 Zn24 O96", "side_Å": 13.98, "film's_density_g/cm³": 4.75}, "charge": "−1", "hydrogen_is": "H on metal", "metals_about_the_vacant_site_in_the_perfect_film": "In2Zn", "atoms_within_4_Å_of_the_defect_or_described_below,_by_their_numbers_in_this_cell,_xyz_in_Å": "the vacant site: 0.41 -0.46 -0.44; H 167: 0.00 0.00 0.00; Zn 52: 1.30 -0.22 1.06; In 21: -1.15 1.27 -0.67; In 11: 2.40 -1.40 -1.05; O 76: 0.23 2.83 -0.19; O 101: 2.70 1.02 0.45; O 86: -2.45 0.79 1.34; O 117: -2.71 -0.23 -1.17; O 123: 1.88 -0.58 -3.04; O 82: 0.85 -0.32 2.88; O 73: -0.80 1.04 -2.94; Ga 37: 0.14 -0.47 -3.62; Ga 26: -3.18 -0.71 0.51; In 12: 1.89 2.96 1.04; O 155: -2.71 -2.50 0.77; O 112: -2.60 2.71 -0.69; O 87: -1.38 -1.49 -3.65; Zn 68: -2.10 0.25 3.23", "about_this_form": ["Its H is bonded as at charge +1, and metals nearby trap the two further electrons. Except in Ga-rich films with no In, such forms nearly always lie over their site's form at +1 in HSE06, even with the Fermi level at the conduction edge."], "nuclei": [{"nucleus": "²H of atom 167", "is": "an H on metal", "neighbours_(and_how_many_O_each_metal_has)": "Zn at 1.69 Å (2 O), In at 1.84 Å (5 O); nearest O at 2.84 and 2.90 Å", "C_Q_MHz": {"r²SCAN": 0.074, "LAK": 0.077, "HSE06": 0.077}, "η": {"r²SCAN": 0.15, "LAK": 0.15, "HSE06": 0.15}}, {"nucleus": "¹⁷O of atom 86", "is": "the most changed O within 4 Å", "neighbours_(and_how_many_O_each_metal_has)": "Ga at 1.86 Å (4 O), Zn at 1.99 Å (4 O), In at 2.34 Å (6 O), In at 2.44 Å (5 O)", "from_the_defect_Å": 2.9, "in_the_perfect_film": "Ga at 1.86 Å (4 O), Zn at 2.00 Å (3 O), Zn at 2.06 Å (4 O), In at 2.32 Å (6 O)", "moved_from_there_Å": 0.88, "in_the_perfect_film_in_r²SCAN": {"C_Q_MHz": -2.19, "η": 0.67}, "C_Q_MHz": {"r²SCAN": -3.64, "LAK": -3.55, "HSE06": -3.74}, "η": {"r²SCAN": 0.5, "LAK": 0.43, "HSE06": 0.52}}, {"nucleus": "⁶⁷Zn of atom 52", "is": "the nearest metal to an H on metal", "neighbours": "O at 1.88 and 1.98 Å; H at 1.69 Å; nearest metal In at 2.66 Å", "from_the_defect_Å": 1.69, "in_the_perfect_film": "O at 1.84, 1.87 and 2.00 Å; nearest metal Zn at 2.93 Å", "moved_from_there_Å": 1.36, "in_the_perfect_film_in_r²SCAN": {"C_Q_MHz": 50.3, "η": 0.67}, "C_Q_MHz": {"r²SCAN": 28.7, "LAK": 28.8, "HSE06": 28.9}, "η": {"r²SCAN": 0.8, "LAK": 0.79, "HSE06": 0.86}}, {"nucleus": "¹¹⁵In of atom 11", "is": "a metal with a share of the trapped electrons", "neighbours": "O at 2.11 and 2.21 Å; nearest metal Zn at 2.66 Å", "from_the_defect_Å": 2.28, "in_the_perfect_film": "O at 2.06, 2.08, 2.08 and 2.09 Å; nearest metal Ga at 3.28 Å", "moved_from_there_Å": 1.0, "s_electrons_gained_in_r²SCAN": 0.3, "in_the_perfect_film_in_r²SCAN": {"C_Q_MHz": 314, "η": 0.44}, "C_Q_MHz": {"r²SCAN": 396, "LAK": 385, "HSE06": 419}, "η": {"r²SCAN": 0.58, "LAK": 0.58, "HSE06": 0.59}}], "other_atoms_within_4_Å": {"columns": "the atom (and its neighbours), its distance from the defect in Å, C_Q in MHz in the perfect film in r²SCAN, the same here in r²SCAN, LAK and HSE06, and η here in r²SCAN", "rows": ["In 21 (5 O and 1 H, was 6 O) 1.84 176 323 319 337 0.80", "O 76 (In2Ga) 2.84 4.83 4.52 4.00 4.78 0.11", "O 101 (InGaZn, was In2Ga) 2.87 4.32 5.02 4.51 5.24 0.92", "O 117 (In2Ga) 2.96 -5.33 5.36 4.91 5.60 0.92", "O 123 (In2Ga) 2.99 5.73 5.50 5.04 5.76 0.21", "O 82 (GaZn2) 3.02 4.78 5.67 5.25 5.82 0.30", "O 73 (In2GaZn) 3.16 -1.84 -1.94 -1.77 -2.07 0.23", "Ga 37 (4 O) 3.19 -17.8 -17.4 -17.3 -18.2 0.48", "Ga 26 (4 O) 3.30 -16.9 26.6 26.6 27.5 0.30", "In 12 (5 O) 3.66 127 -162 -159 -170 0.44", "O 155 (In2Ga) 3.77 4.07 4.78 4.45 4.93 0.66", "O 112 (In2Zn) 3.81 4.93 4.09 3.72 4.33 0.40", "O 87 (InGa2) 3.82 5.84 5.50 5.04 5.71 0.57", "Zn 68 (4 O) 3.86 28.7 -19.0 -19.1 -19.9 0.40"]}, "run_times": ["r²SCAN ground state, with core levels and field gradients, in VASP, 2 runs (168 atoms): 527 to 868 s each on 16 vCPUs (AMD EPYC, Intel Xeon).", "LAK ground state, with core levels and field gradients, in VASP (168 atoms): 1,386 s on 16 vCPUs (AMD EPYC).", "HSE06 ground state, with core levels and field gradients, in VASP (168 atoms): 4,019 s on 16 vCPUs (AMD EPYC)."]}